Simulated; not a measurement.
{"film": "Mo", "face": "Mo(110)", "precursor": "Mo(CH2CHCHCH2)3", "co_reactants": ["CH3CH2OH"], "about": "A calculated cycle of thermal atomic layer deposition (ALD), in growth on one face of the film itself, so it says nothing of nucleation on another material. Its values are calculated, and use a measurement only where they say so. The precursor and the process may never have been tried, and volatility wasn't calculated. * marks an adsorbed species, (g) a gas and (s) a solid. Formulas show which atoms are joined, and no multiple bonds.", "caveat": "In rev-vdW-DF2's tests of this slab with Cl, CO and an adatom, a finer k-mesh than the energies' moved an energy of adsorption by up to 0.03 eV (1.5%), a wider cell (where the site was the same) by 0.02 eV (0.8%), and more held layers by 0.02 eV (0.9%), where the percentages are of those energies' mean size.", "series": ["Thermal ALD on Mo(110) with CH3CH2OH, in which the metal's precursor changes", "Thermal ALD on Mo(110) from Mo(CH2CHCHCH2)3, in which the co-reactant changes", "Thermal ALD from Mo(CH2CHCHCH2)3 and CH3CH2OH, in which the film or its face changes"], "conditions": "Mo(CH2CHCHCH2)3 at 10 Pa for 2 s, then CH3CH2OH at 100 Pa for 10 s, each followed by 5 s in vacuum.", "method": {"slab": "The slab was cut from the crystal at rev-vdW-DF2's lattice (a = 3.149 Å), and is 6.7 Å thick, with its lowest 50% of atoms held.", "dft": "Plane-wave PAW DFT in our DFT code. Each adsorbed fragment and each step was calculated alone on a slab about 11 to 14 Å wide. Learned potentials proposed poses and paths, and rev-vdW-DF2 gave the structures and the adsorbates' harmonic vibrations. r²SCAN+rVV10, optB88-vdW and RPBE are single points on those. optB88-vdW is close kin to rev-vdW-DF2, so their agreement shows little. RPBE has no dispersion, and can leave a molecule unbound on those structures, which acts as a false barrier to its landing, so its kinetics means little for bulky precursors.", "network": "The steps were listed by rule: the loss of each ligand, the scissions of small fragments, chosen transfers of H and of ligands, and the ways to volatile products. A step outside that list may be faster. A metal complex or silane that any of our cycles doses is taken only in the pose in which it lands, even where a step makes it on the face. Some have a form that is lower by 0.2 to about 2 eV, so such a step can be far too slow. A larger ligand breaks down only by the one or two routes that a rough search with the learned potential PET-MAD found easiest, and takes H in one order. That choice matters: for one Ru precursor, adding other cycles' carbon fragments cut the growth 7 to 600 times, and the precursor's own deposition thousands of times.", "rates": "Harmonic transition-state theory, on the adsorbates' own modes less a saddle's lowest, with those under 50 cm⁻¹ raised to that, and ideal gases with their full entropy. There's no tunnelling, and equivalent paths count once. Diffusion and a molecule's landing in its adsorbed state are assumed to have no barrier. An atom joins or leaves a solid, with no barrier, as a bare adatom. On a flat face a lone one usually lies well above the solid, so the last ligand may leave more easily at a real step or island. A metal atom can also do so with one of the face's O, as at a kink, and in a further run with one halogen. Either can give etching, which may or may not be real. Where DFT's layers of a compound film's own elements, or of Al or Zn, gather into islands, atoms also pass straight between those and the solids, which can speed etching as well as growth, though a step's values are a lone adatom's. Other atoms first have to leave theirs.", "simulation": "Our own mean-field rate equations, with 15 sites a nm² and nothing fitted to measurements, ran from the clean face for up to 100 cycles. Residues can go on building up for thousands, so even a growth that isn't marked as still changing may later fall, or stop. By-products never return, one with a metal, Si or B but no C or H leaves no faster than its vapour pressure in that functional allows (where it isn't also a reactant, and the calculated solids and 100 Pa of O2 can make it up; RPBE's is often many powers of ten above the others', and can give false etching), and the face keeps its structure. In a cycle, residues stay on top and block the face, and a solid that their chemical potentials favour is only noted. The precursor was also run by itself, on the steps that all its cycles on this face share, and once more with its metal's carbides, nitrides, oxides and phosphides free to grow and one atomic layer of the film within reach. Any carbon of its own can also become graphite, with no barrier, in a third such run, and in no other. In those three its own O, and its N except on a nitride, are crowded as its other fragments are. No other solid has a surface of its own, so the model can miss the growth of an oxide that ends a real window. The cycles ended sooner only where they repeated exactly, or were very slow to integrate. Any others are marked as still changing if their deposit varied by over 5% plus 0.005 atoms a nm² in the last 30, unless they swing. A swing's mean can depend on the time steps. Bare foreign adatoms that are under 1e-20 a site name no solid, unless the face also holds islands of them, or bare carbon chains.", "crowding": "A fragment's binding weakens as in DFT's layers of it, or of one with the same two or more atoms other than H, and steeply beyond the densest, which a small cell can make too sharp for a large ligand. Any other, and NH3, is raised by the layer's spreading pressure times its van der Waals footprint, and if it's volatile by at most its binding. Any attraction in DFT's layers is left out, unless single atoms gather into islands. A gas with a calculated vapour pressure counts as volatile above 1e-4 Pa, a sharp switch that can itself start or stop the growth. Only this cycle's own layers lend their curves, so another cycle on this face may crowd the same fragment differently. A molecule that may lie on top of the layer takes almost no room, so one that evaporates slowly can pile up past a layer. A metal complex's saddle is raised as its reactants are, and any other by the mean of its two sides. There are no hydrogen bonds between unlike species, so NH3 and H2O are hindered too much. In 5678 of our rev-vdW-DF2 calculations of a fragment or a saddle in a layer of another, made after this rule was chosen, the mean rise was 0.52 eV, and 0.80 eV by this rule, whose mean error was 0.50 eV (77% of the rises' mean size). 40% of those layers were of O, CO, Cl or F, and 75% on pure metals. A full layer can jam, since a step's products need their whole size in it, which can give a false lack of growth. Growth can be very sensitive to those sizes: making one residue 7% smaller cut one cycle's a hundredfold, and giving fragments that differ only in H their own sizes, in place of one, moved some onsets by over 200 K, in several functionals alike. The model also assumes that H crowds only H, that bare metal atoms crowd only each other, that a co-reactant's own O, N, halogen, Si, B, Al or Zn species crowd only each other (but for O beside a halide or oxide precursor), and that all the rest crowd each other. In DFT's layers those groups do crowd each other. The assumption stands in for a real layer's defects and for reactions on top of it, so the groups' amounts can add up to more than a real face holds. One further run has a single group. Where a layer was calculated in two cells, and its lone fragment binds more strongly in the wider one than in the narrower, that gain is left out, as is any smaller repulsion."}, "checks_against_measurements": ["This model missed our pass mark against published processes (70% of each outcome right, and temperatures within 50 K, better than guessing their median and 75% in order). So did an earlier version, whose cases guided its changes. It ran at its own doses, on flat faces, and is fitted to no case, but wasn't built blind to any. Growth counted, self-limited or not, at any temperature that the paper tried, unless one foreign solid stayed favoured. The figures are rev-vdW-DF2's. Its new cases are too few for a pass. Of 6 processes that grew the metal, it grew it in 3, but all of those are just old cases with one more dose. In 6 that grew an oxide or a nitride, it grew no metal, but nothing else either. For 7 precursors, its temperatures of decomposition were a mean 219 K from the published ones (42% of the absolute temperature; +162 K with its sign), or 120 K (23%; +40 K) if their carbon can become graphite, against 85 K for guessing their median. Many of the published ones are only upper bounds, and one is disputed. On the old cases, which are no test of the changes, it grew the metal in 19 of the 24 that did (RPBE in 4, and rev-vdW-DF2 in 2 if every adsorbate crowds every other), and wrongly in 3 of the 11 that didn't. It was off by 78 K (16%; +58 K) in 18 lowest reported temperatures of growth, against 47 K for guessing, and by 267 K (50%; +255 K) in 8 of decomposition, or 126 K (24%; +37 K) with graphite, against 86 K. Temperatures outside 50 to 650 °C count as those ends, and without graphite 9 of the 15 precursors didn't decompose below 650 °C. Most of the processes that grew the metal burn the ligands of Ru, Rh or Ir, and none confirms the model's growth from a chloride, or of a silicide or an aluminide.", "Against the tabulated enthalpies of 26 whole reactions of 12 precursors (halides, carbonyls and RuO₄), for each molecule of precursor, the mean absolute error was 1.57 eV (47% of the mean size) in rev-vdW-DF2, 1.59 (47%) in r²SCAN+rVV10, 1.94 (57%) in optB88-vdW and 1.76 (52%) in RPBE. Every one was too far uphill in every method, so the methods' spread doesn't show this error. VASP repeated three of them in all but RPBE, and was a further 0.05 to 0.36 eV uphill (2% to 13% of the error). In rev-vdW-DF2, 93 differences between them of over 0.3 eV (5.1 on average) were 15% off, and 95% had the right sign. So rev-vdW-DF2 missed our pass mark (0.5 eV and 15%). For 3 that burn two precursors' ligands, the mean absolute error was 5.53 eV (8.9% of the mean size) in rev-vdW-DF2, 4.46 (7.1%) in r²SCAN+rVV10, 5.67 (9.1%) in optB88-vdW and 4.88 (7.8%) in RPBE. So rev-vdW-DF2 missed our pass mark (the same).", "Against 15 barriers of small molecules on Ru, Rh, Ir and NiAl, derived from measurements (three are those of functionals that match molecular beams, one of them RPBE), the mean absolute error was 0.41 eV (46% of the mean size) in rev-vdW-DF2, 0.50 (55%) in r²SCAN+rVV10, 0.35 (39%) in optB88-vdW and 0.16 (18%) in RPBE. On average rev-vdW-DF2 put the 7 from the gas 0.56 eV (77%) too low, the 5 splittings on the surface 0.29 eV (31%) too low and the 3 recombinations 0.28 eV (22%) too high. In rev-vdW-DF2, 29 differences between them of over 0.2 eV (0.87 on average) were 58% off, and 86% had the right sign. So rev-vdW-DF2 missed our pass mark (0.2 eV and 25%, with differences under 50% off and 85% right in sign). RPBE met it. Trends between faces are barely tested. No measured case had a halogen, a precursor or a large ligand, or was on Mo or a silicide.", "Against 9 binding energies of H, O and small molecules on Ru, Rh and Ir, derived from measurements, the mean absolute error was 0.33 eV (29% of the mean size) in rev-vdW-DF2, 0.49 (43%) in r²SCAN+rVV10, 0.33 (29%) in optB88-vdW and 0.29 (25%) in RPBE. In rev-vdW-DF2, all of them were too strong. RPBE's error is mostly that of NH₃ and two alkanes, which it binds too weakly or not at all. In rev-vdW-DF2, 7 differences between them of over 0.2 eV (0.61 on average) were 25% off, and 100% had the right sign. So rev-vdW-DF2 missed our pass mark (0.2 eV and 25%, with differences under 50% off and 85% right in sign). Trends between faces are barely tested. No measured case had a halogen, a precursor or a large ligand, or was on Mo or a compound."], "this_network": {"fragments": 55, "steps": {"with a saddle": 80, "with an estimated top": 2}, "layers": 11}, "how_steps_are_given": "Each functional's list is the reaction energy and the barrier (electronic, in eV), and log10 of the rate constant per second at 200, 300 and 400 °C. All are for the bare face, and count from reactants that lie apart, so crowding changes them. A rate is the constant times each reactant's coverage, and a landing's is for one site at its dose's pressure. The bonds and the prefactor are rev-vdW-DF2's, and the prefactor goes with the electronic barrier at 300 °C. The lists of fastest steps rank only scissions, chosen transfers and desorption, and not additions or most other reverse steps, which may be faster.", "cycle": {"simulation": "rev-vdW-DF2's at 400 °C", "outcome": "no growth of Mo, with solid C favoured", "route": "A closed route for one unit of film, which doesn't run at any useful rate. It's pieced together from the commonest steps in any of that simulation's cycles, with a preference for taking up a co-reactant and for ordinary by-products.", "net": {"reaction": "Mo(CH2CHCHCH2)3(g) + 3 CH3CH2OH(g) → Mo(s) + 3 CH3CHO(g) + 6 C2H4(g)", "electronic energy, and free energy at 200, 300 and 400 °C with each gas at 1 bar, in eV": {"rev-vdW-DF2": [2.85, -1.89, -2.77, -3.63], "r²SCAN+rVV10": [3.31, -1.43, -2.31, -3.17], "optB88-vdW": [2.63, -2.11, -2.98, -3.85], "RPBE": [0.99, -3.75, -4.63, -5.49]}, "agreement": "The functionals agree on the sign at 300 °C, where they differ by up to 2.32 eV, or 73% of its mean size.", "by_other_methods": {"about": "Enthalpy at 298 K, partly from measurement. The gases and the solid's free atoms are in each method, in Gaussians, with rev-vdW-DF2's vibrations. The atoms condense by their elements' measured enthalpies of sublimation (CRC Handbook, 2000), and a compound forms from its elements in rev-vdW-DF2. It has no spin–orbit coupling, whose lowering of a heavy atom would put deposition further downhill. No rate or simulation uses it. Against the tabulated enthalpies of 12 reductions of gaseous halides and oxides by H₂, the mean absolute error was 0.46 eV (20% of the mean size) in ωB97M-V, 0.55 (23%) in ωB97M(2) and 0.35 (15%) in CCSD(T). So ωB97M-V missed our pass mark (0.5 eV and 15%). On the 26 reactions by which the slabs' methods were checked, the mean absolute error was 0.72 eV (21% of the mean size) in ωB97M-V, 0.85 (25%) in ωB97M(2) and 0.32 (9.4%) in CCSD(T). On the 3 that burn ligands, the mean absolute error was 1.68 eV (2.7% of the mean size) in ωB97M-V, 1.68 (2.7%) in ωB97M(2) and 0.32 (2.1%) in CCSD(T) (on the 1 that gave a value). No scored case had Rh or Ir.", "enthalpy_at_25_°C_eV": {"CCSD(T)": 1.72, "ωB97M-V": 1.21, "ωB97M(2)": 2.14}}}, "doses": [{"dose": "Mo(CH2CHCHCH2)3", "sum": "Mo(CH2CHCHCH2)3(g) + 6 H* → Mo(s) + 6 C2H4(g)", "steps": [{"step": "Mo(CH2CHCHCH2)3(g) → Mo(CH2CHCHCH2)3*", "rev-vdW-DF2": [-6.94, 0.0, 3.7, 3.7, 3.6], "r²SCAN+rVV10": [-7.72, 0.0, 3.7, 3.7, 3.6], "optB88-vdW": [-6.38, 0.0, 3.7, 3.7, 3.6], "RPBE": [-3.65, 0.0, 3.7, 3.7, 3.6]}, {"step": "Mo(CH2CHCHCH2)3* → Mo(CH2CHCHCH2)2(CH2CHCCH2)* + H*", "rev-vdW-DF2": [-0.38, 0.52, 9.1, 9.9, 10.4], "r²SCAN+rVV10": [-0.42, 0.56, 8.7, 9.5, 10.1], "optB88-vdW": [-0.37, 0.55, 8.8, 9.6, 10.2], "RPBE": [-0.36, 0.55, 8.7, 9.6, 10.2], "bonds_at_the_saddle": "C–H 1.65 Å", "log10_prefactor": 14.4}, {"step": "Mo(CH2CHCHCH2)2(CH2CHCCH2)* → Mo(CH2CHCHCH2)2* + CH2CHCCH2*", "rev-vdW-DF2": [-0.36, 0.3, 10.4, 10.9, 11.2], "r²SCAN+rVV10": [-0.39, 0.3, 10.4, 10.9, 11.2], "optB88-vdW": [-0.43, 0.33, 10.1, 10.6, 11.0], "RPBE": [-0.52, 0.31, 10.3, 10.8, 11.1], "bonds_at_the_saddle": "Mo–C 3.28 Å", "log10_prefactor": 13.5}, {"step": "Mo(CH2CHCHCH2)2* → Mo(CH2CHCHCH2)(CH2CHCCH2)* + H*", "rev-vdW-DF2": [-0.32, 0.59, 8.1, 9.0, 9.6], "r²SCAN+rVV10": [-0.41, 0.62, 7.7, 8.7, 9.4], "optB88-vdW": [-0.28, 0.63, 7.7, 8.6, 9.3], "RPBE": [-0.23, 0.64, 7.5, 8.5, 9.2], "bonds_at_the_saddle": "C–H 1.67 Å", "log10_prefactor": 14.1}, {"step": "Mo(CH2CHCHCH2)(CH2CHCCH2)* → Mo(CH2CHCHCH2)* + CH2CHCCH2*", "rev-vdW-DF2": [-0.36, 0.72, 5.9, 7.2, 8.2], "r²SCAN+rVV10": [-0.39, 0.86, 4.4, 6.0, 7.2], "optB88-vdW": [-0.34, 0.63, 6.8, 8.0, 8.9], "RPBE": [-0.48, 0.67, 6.5, 7.7, 8.6], "bonds_at_the_saddle": "Mo–C 2.54 Å", "log10_prefactor": 13.6}, {"step": "Mo(CH2CHCHCH2)* → Mo* + CH2CHCHCH2*", "rev-vdW-DF2": [0.05, 0.66, 5.9, 7.2, 8.2], "r²SCAN+rVV10": [0.04, 0.72, 5.4, 6.8, 7.8], "optB88-vdW": [0.04, 0.56, 7.0, 8.1, 8.9], "RPBE": [0.0, 0.56, 7.0, 8.2, 9.0], "bonds_at_the_saddle": "Mo–C 2.94 Å", "log10_prefactor": 13.1}, {"step": "CH2CHCHCH2* → CH2CHCCH2* + H*", "rev-vdW-DF2": [-0.56, 0.35, 10.6, 11.1, 11.4], "r²SCAN+rVV10": [-0.62, 0.37, 10.4, 10.9, 11.3], "optB88-vdW": [-0.55, 0.38, 10.3, 10.8, 11.2], "RPBE": [-0.54, 0.38, 10.3, 10.8, 11.2], "bonds_at_the_saddle": "C–H 1.64 Å", "log10_prefactor": 14.2}, {"step": "CH2CHCCH2* → CH2CHCCH* + H*", "times": "3", "rev-vdW-DF2": [-0.73, 0.28, 11.3, 11.6, 11.9], "r²SCAN+rVV10": [-0.81, 0.28, 11.3, 11.6, 11.9], "optB88-vdW": [-0.67, 0.34, 10.6, 11.1, 11.5], "RPBE": [-0.69, 0.31, 11.0, 11.4, 11.7], "bonds_at_the_saddle": "C–H 1.49 Å", "log10_prefactor": 14.1}, {"step": "CH2CHCCH* → CHCHCCH* + H*", "times": "3", "rev-vdW-DF2": [-0.33, 0.51, 9.1, 9.9, 10.4], "r²SCAN+rVV10": [-0.38, 0.54, 8.8, 9.6, 10.2], "optB88-vdW": [-0.33, 0.54, 8.7, 9.5, 10.1], "RPBE": [-0.28, 0.55, 8.7, 9.5, 10.1], "bonds_at_the_saddle": "C–H 1.61 Å", "log10_prefactor": 14.3}, {"step": "CHCHCCH* → C2H2* + CHC*", "times": "3", "rev-vdW-DF2": [-0.95, 0.41, 8.9, 9.6, 10.1], "r²SCAN+rVV10": [-1.09, 0.4, 9.0, 9.7, 10.2], "optB88-vdW": [-0.95, 0.46, 8.4, 9.2, 9.8], "RPBE": [-0.97, 0.46, 8.4, 9.2, 9.8], "bonds_at_the_saddle": "C–C 1.85 Å", "log10_prefactor": 13.2}, {"step": "CHC* + H* → C2H2*", "times": "3", "rev-vdW-DF2": [0.03, 1.1, 2.0, 4.1, 5.5], "r²SCAN+rVV10": [0.08, 1.2, 1.0, 3.2, 4.8], "optB88-vdW": [0.01, 1.11, 1.9, 4.0, 5.4], "RPBE": [-0.01, 1.1, 2.0, 4.1, 5.5], "bonds_at_the_saddle": "C–H 1.69 Å", "log10_prefactor": 13.8}, {"step": "C2H2* + H* → CH2CH*", "times": "6", "rev-vdW-DF2": [1.13, 1.17, -0.2, 2.1, 3.7], "r²SCAN+rVV10": [1.24, 1.27, -1.2, 1.3, 3.0], "optB88-vdW": [1.1, 1.16, -0.1, 2.2, 3.8], "RPBE": [1.1, 1.15, 0.1, 2.3, 3.9], "bonds_at_the_saddle": "C–H 1.18 Å", "log10_prefactor": 12.4}, {"step": "CH2CH* + H* → C2H4*", "times": "6", "rev-vdW-DF2": [0.47, 0.91, 3.4, 5.1, 6.3], "r²SCAN+rVV10": [0.52, 0.99, 2.6, 4.4, 5.8], "optB88-vdW": [0.44, 0.92, 3.3, 5.1, 6.3], "RPBE": [0.41, 0.89, 3.6, 5.3, 6.5], "bonds_at_the_saddle": "C–H 1.61 Å", "log10_prefactor": 13.1}, {"step": "C2H4* → C2H4(g)", "times": "6", "rev-vdW-DF2": [1.79, 1.79, -2.3, 1.1, 3.4], "r²SCAN+rVV10": [2.04, 2.04, -4.9, -1.0, 1.6], "optB88-vdW": [1.66, 1.66, -0.9, 2.2, 4.4], "RPBE": [0.95, 0.95, 6.7, 8.5, 9.7], "log10_prefactor": 16.9}, {"step": "Mo* → Mo(s)", "reaction_energy_eV": {"rev-vdW-DF2": -1.12, "r²SCAN+rVV10": -1.18, "optB88-vdW": -1.03, "RPBE": -0.99}}]}, {"dose": "CH3CH2OH", "sum": "3 CH3CH2OH(g) → 3 CH3CHO(g) + 6 H*", "steps": [{"step": "CH3CH2OH(g) → CH3CH2OH*", "times": "3", "rev-vdW-DF2": [-0.92, 0.0, 5.1, 5.0, 5.0], "r²SCAN+rVV10": [-1.08, 0.0, 5.1, 5.0, 5.0], "optB88-vdW": [-0.96, 0.0, 5.1, 5.0, 5.0], "RPBE": [-0.14, 0.0, 2.3, 2.2, 2.2]}, {"step": "CH3CH2OH* → CH3CH2O* + H*", "times": "3", "rev-vdW-DF2": [-1.61, 0.24, 12.0, 12.2, 12.3], "r²SCAN+rVV10": [-1.72, 0.26, 11.8, 12.0, 12.2], "optB88-vdW": [-1.63, 0.26, 11.7, 12.0, 12.1], "RPBE": [-1.41, 0.29, 11.5, 11.7, 11.9], "bonds_at_the_saddle": "O–H 1.19 Å", "log10_prefactor": 14.3}, {"step": "CH3CH2O* → CH3CHO* + H*", "times": "3", "rev-vdW-DF2": [-0.13, 0.8, 5.9, 7.1, 8.0], "r²SCAN+rVV10": [-0.21, 0.82, 5.8, 7.0, 7.9], "optB88-vdW": [-0.01, 0.89, 4.9, 6.3, 7.3], "RPBE": [0.03, 0.93, 4.6, 6.0, 7.0], "bonds_at_the_saddle": "C–H 1.56 Å", "log10_prefactor": 14.2}, {"step": "CH3CHO* → CH3CHO(g)", "times": "3", "rev-vdW-DF2": [2.13, 2.13, -4.5, -0.7, 2.0], "r²SCAN+rVV10": [2.4, 2.4, -7.4, -3.1, 0.0], "optB88-vdW": [2.1, 2.1, -4.2, -0.4, 2.3], "RPBE": [1.13, 1.13, 6.1, 8.1, 9.5], "log10_prefactor": 18.1}]}]}, "competing_reactions": {"fastest_steps_of_each_reactant_and_ligand": {"Mo(CH2CHCHCH2)3*": [{"step": "Mo(CH2CHCHCH2)3* → Mo(CH2CHCHCH2)2(CH2CHCCH2)* + H*", "values": "as above"}, {"step": "Mo(CH2CHCHCH2)3* → Mo(CH2CHCHCH2)2* + CH2CHCHCH2*", "rev-vdW-DF2": [-0.17, 0.88, 4.5, 6.1, 7.3], "r²SCAN+rVV10": [-0.2, 0.94, 3.8, 5.6, 6.8], "optB88-vdW": [-0.26, 0.84, 4.9, 6.5, 7.6], "RPBE": [-0.35, 0.78, 5.6, 7.0, 8.0], "bonds_at_the_saddle": "Mo–C 3.18 Å", "log10_prefactor": 13.9}, {"step": "Mo(CH2CHCHCH2)3* → Mo(CH2CHCHCH2)3(g)", "rev-vdW-DF2": [6.94, 6.94, -58.4, -44.8, -35.3], "r²SCAN+rVV10": [7.72, 7.72, -66.8, -51.7, -41.1], "optB88-vdW": [6.38, 6.38, -52.4, -39.8, -31.0], "RPBE": [3.65, 3.65, -23.3, -15.8, -10.6], "log10_prefactor": 16.2}], "CH3CH2OH*": [{"step": "CH3CH2OH* → CH3CH2O* + H*", "values": "as above"}, {"step": "CH3CH2OH* → CH3CH2OH(g)", "rev-vdW-DF2": [0.92, 0.92, 7.4, 9.0, 10.1], "r²SCAN+rVV10": [1.08, 1.08, 5.8, 7.7, 8.9], "optB88-vdW": [0.96, 0.96, 7.0, 8.7, 9.8], "RPBE": [0.14, 0.14, 13.0, 13.1, 13.1], "log10_prefactor": 17.1}, {"step": "CH3CH2OH* → CH3CHOH* + H*", "rev-vdW-DF2": [-0.47, 0.66, 7.1, 8.1, 8.8], "r²SCAN+rVV10": [-0.54, 0.69, 6.8, 7.8, 8.5], "optB88-vdW": [-0.39, 0.74, 6.3, 7.4, 8.2], "RPBE": [-0.23, 0.78, 5.8, 7.0, 7.8], "bonds_at_the_saddle": "C–H 1.49 Å", "log10_prefactor": 13.9}], "CH2CHCHCH2*": [{"step": "CH2CHCHCH2* → CH2CHCCH2* + H*", "values": "as above"}, {"step": "CH2CHCHCH2* → CH2CHCHCH2(g)", "rev-vdW-DF2": [2.9, 2.9, -13.1, -7.6, -3.7], "r²SCAN+rVV10": [3.27, 3.27, -17.0, -10.8, -6.5], "optB88-vdW": [2.67, 2.67, -10.7, -5.6, -2.0], "RPBE": [1.49, 1.49, 1.9, 4.8, 6.8], "log10_prefactor": 17.9}]}, "the_precursor_alone": {"about": "One dose and purge of the precursor on the clean face at 400 °C, in rev-vdW-DF2's simulation.", "gases_given_off_less_taken_up_per_nm2": {"H2(g)": 11, "Mo(CH2CHCHCH2)3(g)": -1.2, "CH2CHCHCH2(g)": 0.034}, "left_on_each_nm2": {"C2*": 6.7, "C*": 0.86}, "one_of_its_routes": "Mo(CH2CHCHCH2)3(g) → Mo(s) + 9 H2(g) + 6 C2*", "steps": [{"step": "Mo(CH2CHCHCH2)3(g) → Mo(CH2CHCHCH2)3*", "values": "as above"}, {"step": "Mo(CH2CHCHCH2)3* → Mo(CH2CHCHCH2)2(CH2CHCCH2)* + H*", "values": "as above"}, {"step": "Mo(CH2CHCHCH2)2(CH2CHCCH2)* → Mo(CH2CHCHCH2)2* + CH2CHCCH2*", "values": "as above"}, {"step": "Mo(CH2CHCHCH2)2* → Mo(CH2CHCHCH2)(CH2CHCCH2)* + H*", "values": "as above"}, {"step": "Mo(CH2CHCHCH2)(CH2CHCCH2)* → Mo(CH2CHCHCH2)* + CH2CHCCH2*", "values": "as above"}, {"step": "Mo(CH2CHCHCH2)* → Mo* + CH2CHCHCH2*", "values": "as above"}, {"step": "CH2CHCHCH2* → CH2CHCCH2* + H*", "values": "as above"}, {"step": "CH2CHCCH2* → CH2CHCCH* + H*", "times": "3", "values": "as above"}, {"step": "CH2CHCCH* → CHCHCCH* + H*", "times": "3", "values": "as above"}, {"step": "CHCHCCH* → C2H2* + CHC*", "times": "3", "values": "as above"}, {"step": "C2H2* → CHC* + H*", "times": "3", "rev-vdW-DF2": [-0.03, 1.07, 3.5, 5.3, 6.5], "r²SCAN+rVV10": [-0.08, 1.12, 3.0, 4.8, 6.1], "optB88-vdW": [-0.01, 1.1, 3.2, 5.0, 6.3], "RPBE": [0.01, 1.12, 3.0, 4.9, 6.2], "bonds_at_the_saddle": "C–H 1.69 Å", "log10_prefactor": 14.7}, {"step": "CHC* → C2* + H*", "times": "6", "rev-vdW-DF2": [-0.15, 1.0, 3.8, 5.5, 6.6], "r²SCAN+rVV10": [-0.21, 1.02, 3.6, 5.3, 6.5], "optB88-vdW": [-0.14, 1.05, 3.3, 5.1, 6.3], "RPBE": [-0.1, 1.05, 3.3, 5.0, 6.3], "bonds_at_the_saddle": "C–H 1.39 Å", "log10_prefactor": 14.3}, {"step": "2 H* → H2*, with no saddle by assumption", "times": "9", "note": "Many starts of H2* fell apart as they relaxed on the learned potential PET-MAD, so the simulation lets it split and rejoin with no saddle, beside any path that has one. DFT didn't test that.", "reaction_energy_eV": {"rev-vdW-DF2": 1.01, "r²SCAN+rVV10": 1.13, "optB88-vdW": 0.99, "RPBE": 0.95}}, {"step": "H2* → H2(g)", "times": "9", "rev-vdW-DF2": [0.4, 0.4, 10.5, 11.1, 11.6], "r²SCAN+rVV10": [0.49, 0.49, 9.5, 10.3, 10.9], "optB88-vdW": [0.35, 0.35, 11.0, 11.6, 11.9], "RPBE": [0.21, 0.21, 12.6, 12.8, 13.0], "log10_prefactor": 14.7}, {"step": "Mo* → Mo(s)", "values": "as above"}]}, "by_thermodynamics": {"about": "Each reactant's most favourable overall reaction by itself or with the film, whatever its rate, among the calculated solids and this network's gases, by rev-vdW-DF2's free energy at 300 °C.", "Mo(CH2CHCHCH2)3": {"reaction": "23 Mo(s) + Mo(CH2CHCHCH2)3(g) → 12 Mo2C(s) + 9 H2(g)", "electronic energy, and free energy at 200, 300 and 400 °C with each gas at 1 bar, in eV": {"rev-vdW-DF2": [-8.27, -14.92, -15.85, -16.83], "r²SCAN+rVV10": [-6.87, -13.52, -14.46, -15.43], "optB88-vdW": [-7.61, -14.26, -15.19, -16.16], "RPBE": [-5.24, -11.89, -12.82, -13.8]}, "agreement": "The functionals agree on the sign at 300 °C, where they differ by up to 3.03 eV, or 21% of its mean size."}, "CH3CH2OH": {"reaction": "9/2 Mo(s) + CH3CH2OH(g) → 2 Mo2C(s) + 1/2 MoO2(s) + 3 H2(g)", "electronic energy, and free energy at 200, 300 and 400 °C with each gas at 1 bar, in eV": {"rev-vdW-DF2": [-1.44, -2.97, -3.15, -3.34], "r²SCAN+rVV10": [-1.17, -2.7, -2.88, -3.07], "optB88-vdW": [-1.52, -3.05, -3.23, -3.42], "RPBE": [-0.39, -1.92, -2.1, -2.29]}, "agreement": "The functionals agree on the sign at 300 °C, where they differ by up to 1.13 eV, or 40% of its mean size."}}, "decomposition_in_the_gas": {"method": "Single points in Gaussian bases in our DFT code, on PBE0-D3(BJ) structures, for the single steps that a search with the learned potential OrbMol-v2 found likeliest. Saddles have transition-state theory's rates, and bonds that break without one a ceiling, from rejoining at every collision. The rates are for 10 Pa of the vapour in 100 Pa of N2, and are forward ones alone, so less is lost where the products rejoin. Surfaces, chains and routes of several steps aren't counted, and can be far faster. Against 5 measured rates of silanes' and aluminium alkyls' eliminations at high pressure, the rates were off by a mean factor of 18.1 in ωB97M-V, 19.8 in PBE0-D3(BJ) and 86.0 in r²SCAN-D4. As free-energy barriers, in ωB97M-V, 8 differences between them of over 0.2 eV (0.68 on average) were 29% off, and 100% had the right sign. So ωB97M-V missed our pass mark (tenfold, with differences under 50% off and 85% right in sign). No transition metal's rate was checked, nor the slowing at low pressure. These rates aren't in the simulation.", "Mo(CH2CHCHCH2)3": {"fastest_at_400_°C": "Mo(CH2CHCHCH2)3 → Mo(CH2CHCHCH2)2 + CH2CHCHCH2", "doubts": ["Some of these results are doubtful; see the notes after them."], "log10 of a ceiling on the calculated channels' forward rate per second at 200, 300 and 400 °C": {"ωB97M-V": [4.3, 6.0, 6.5], "PBE0-D3(BJ)": [4.0, 5.9, 6.5], "r²SCAN-D4": [4.0, 5.9, 6.5], "ωB97M(2)": [-1.0, 2.9, 5.4], "CCSD(T)": [1.0, 4.5, 6.1]}, "notes_on_the_results": {"doubts": ["The fastest channel, Mo(CH2CHCHCH2)3 → Mo(CH2CHCHCH2)2 + CH2CHCHCH2, needs a change of spin, so its real rate may be lower by many powers of ten.", "ωB97M-V's energy of Mo(CH2CHCHCH2)3 → Mo(CH2CHCHCH2)2 + CH2CHCHCH2 is 32 kJ/mol below CCSD(T)'s 198 (both electronic), so the main value is unsure.", "The energy of Mo(CH2CHCHCH2)3 → Mo(CH2CHCHCH2)2 + CH2CHCHCH2 by ωB97M(2) lies 47 kJ/mol outside the other functionals' 165 to 169 (all electronic). Either side may be wrong."]}}, "CH3CH2OH": {"fastest_at_400_°C": "CH3CH2OH → C2H4 + H2O", "log10 of the calculated channels' forward rate per second at 200, 300 and 400 °C": {"ωB97M-V": [-16.4, -11.2, -7.5], "PBE0-D3(BJ)": [-16.1, -10.9, -7.2], "r²SCAN-D4": [-14.7, -9.7, -6.2], "ωB97M(2)": [-16.9, -11.6, -7.8], "CCSD(T)": [-17.1, -11.8, -7.9]}}}}, "simulated_growth": {"about": "Simulated every 25 °C. Growth is the metal's atoms a nm² in the last cycle, and counts from 0.15. It's unlimited, as in chemical vapour deposition, if it's over 30 or if a dose of the precursor by itself still deposits over a quarter as much after 200 to 1,900 s of it, on the shared steps, which lack any traps or routes that this cycle's add. That deposit may then still be changing, by tenfold or more. What one reactant deposits otherwise is named at about that share, and etching is a net loss of the metal. Such rates assume an endless supply of gas. Self-limited growth needn't be saturated, since the cycle may clear the residues that stop a reactant by itself. A window is where growth is self-limited, the metal's share of the deposit is within 9 at.% of the film's, the precursor doesn't go on depositing with its residues, and no foreign solid is named. One is named only if it's favoured at the end of every dose (in unlimited growth, of the precursor's), among the elements and the incomplete set of compounds, nearly all binary, that were calculated. The face also has to hold over one atom a nm² of each of its foreign elements, even if only in whole ligands, so a solid may be favoured within a window too. Of several, the one that gains most for each of its atoms is named, though another may be more stable. All four functionals put every checked deposition from a halide, a carbonyl or RuO4 too far uphill, by about half of its enthalpy's mean size, so a lack of growth, or etching, may be false even where they agree.", "doubt": "As the precursor lands, a ligand already lets go of much of its hold on the metal, so its binding includes that, and its first barriers aren't those of the whole molecule. Whether a search finds such a form is partly chance, and can make similar precursors' binding differ by over 2 eV. The precursor's carbon has no sink in the model's main runs, so any that stays shuts the face, and limits the growth by assumption. A lack of deposition by the precursor alone, or a window's upper end, is therefore no sign that it's stable. In the other limit, if its carbon can also become graphite with no barrier, which may be too easy, the precursor alone first goes on depositing at 125 °C in rev-vdW-DF2. Only bare C atoms and chains become graphite, so any other fragments can jam the face, and delay that by over 100 K.", "rev-vdW-DF2": {"outcomes": {"50 to 150 °C": "no growth of Mo, with solid MoC favoured", "175 to 650 °C": "no growth of Mo, with solid C favoured"}, "°C": [100, 150, 200, 250, 300, 350, 400], "Mo in a cycle": [0, 0, 0, 0, 0, 0, 0], "Mo from the precursor alone, with no sink for its carbon": [0.028, 0, 0, 0, 0, 0, 0], "Mo from the precursor alone, if its residues can form solids, and its carbon graphite, with no barrier": [0.13, 3.5, 5.6, 1800, 140000, 130000, 130000], "C left in broken ligands by its first dose": [9.1, 14, 14, 14, 14, 14, 14], "at_400_°C_where_the_cycles_give_no_growth": {"left_on_each_nm2": {"C2*": 6.7, "C*": 0.86}}}, "r²SCAN+rVV10": {"outcomes": {"50 to 125 °C": "no growth of Mo, with solid MoC favoured", "150 to 650 °C": "no growth of Mo, with solid C favoured"}, "°C": [100, 150, 200, 250, 300, 350, 400], "Mo in a cycle": [0, 0, 0, 0, 0, 0, 0], "Mo from the precursor alone, with no sink for its carbon": [0, 0, 0, 0, 0, 0, 0], "Mo from the precursor alone, if its residues can form solids, and its carbon graphite, with no barrier": [0, 3.4, 3.5, 8.1, 1800, 130000, 130000], "C left in broken ligands by its first dose": [8.7, 11, 14, 14, 14, 14, 14], "at_400_°C_where_the_cycles_give_no_growth": {"left_on_each_nm2": {"C2*": 7.0, "C*": 0.39}}}, "optB88-vdW": {"outcomes": {"50 to 75 °C": "no growth of Mo, with solid MoC favoured", "100 to 650 °C": "no growth of Mo, with solid C favoured"}, "°C": [100, 150, 200, 250, 300, 350, 400], "Mo in a cycle": [0, 0, 0, 0, 0, 0, 0], "Mo from the precursor alone, with no sink for its carbon": [0, 0, 0, 0, 0, 0, 0], "Mo from the precursor alone, if its residues can form solids, and its carbon graphite, with no barrier": [2.7, 3.7, 780, 15000, 120000, 130000, 130000], "C left in broken ligands by its first dose": [14, 14, 14, 14, 14, 14, 14], "at_400_°C_where_the_cycles_give_no_growth": {"left_on_each_nm2": {"C2*": 6.6, "C*": 1.0}}}, "RPBE": {"outcomes": {"50 to 125 °C": "no growth of Mo, with solid Mo2C favoured", "150 to 650 °C": "no growth of Mo, with solid C favoured"}, "°C": [100, 150, 200, 250, 300, 350, 400], "Mo in a cycle": [0, 0, 0, 0, 0, 0, 0], "Mo from the precursor alone, with no sink for its carbon": [0, 0, 0, 0, 0, 0, 0], "Mo from the precursor alone, if its residues can form solids, and its carbon graphite, with no barrier": [4.9, 120, 2100, 20000, 110000, 130000, 130000], "C left in broken ligands by its first dose": [12, 12, 12, 12, 12, 12, 12], "at_400_°C_where_the_cycles_give_no_growth": {"left_on_each_nm2": {"C2*": 5.9, "C*": 0.95, "O*": 0.12}, "most_limiting_step": "The face is still slowly filling with C, of which the doses remove less than they bring."}}, "rev-vdW-DF2, if every adsorbate crowds every other": {"50 to 100 °C": "no growth of Mo, with solid MoC favoured", "125 to 650 °C": "no growth of Mo, with solid C favoured"}}, "one_simulated_cycle": {"about": "Cycle 100 of rev-vdW-DF2's simulation at 400 °C, on each nm². Only the largest amounts are given.", "doses": [{"dose": "Mo(CH2CHCHCH2)3", "gases_given_off_less_taken_up": {}, "left_after_its_purge": {"C2*": 6.7, "C*": 0.86}}, {"dose": "CH3CH2OH", "gases_given_off_less_taken_up": {}, "left_after_its_purge": {"C2*": 6.7, "C*": 0.86}}]}, "simulated_window_up_to_400_°C": {"rev-vdW-DF2": "none", "r²SCAN+rVV10": "none", "optB88-vdW": "none", "RPBE": "none", "agreement": "No functional has one.", "rev-vdW-DF2, if every adsorbate crowds every other": "none"}}